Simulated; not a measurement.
{"formula": "Nb2AlB6", "space_group": "P6/mmm", "property": "relaxed structure and formation energy", "method": {"name": "r²SCAN", "program": "dft", "known_error": "On alloys and other crystals with few anions or none in our tests, it missed measured formation enthalpies by 0.05 eV per atom and volumes by 1.5% on average. Its competing phases and elements may have used any of our builds. Put on one zero, their energies agreed within 0.13 meV per atom in nine of ten, but about one magnetic run in fifty ended in another state."}, "notes": ["A learned potential took the relaxation's first steps, and DFT finished it. No distortion of lower symmetry was looked for, except any that an order of spins or orbitals brings, so the crystal may be unstable against one.", "The hull is built from a list of measured and predicted phases of these elements, in the same method. Most of those were relaxed by a learned potential and then loosely by DFT, which in a few left the potential's cell as it was.", "In our tests the cohesive energies of 22 transition metals missed by 0.4 eV per atom on average, and a compound carries its elements' errors in proportion.", "The states at the Fermi level are averaged over about 0.1 eV.", "A label such as B1 counts that element's sites, in the structure's order.", "The formation energy is relative to bcc Nb, fcc Al and α-rhombohedral B.", "Our list of phases has no other structure of this formula, so none was compared.", "The relaxed crystal is itself among the listed phases, one from the Materials Project."], "values": {"formation_energy_eV_per_atom": -0.513, "energy_above_hull_meV_per_atom": 43, "cohesive_energy_eV_per_atom": 6.47, "band_gap_eV": 0.0, "states_at_fermi_level_per_eV_per_atom": 0.28, "unenhanced_sommerfeld_coefficient_mJ_per_K2_per_mol_of_atoms": 0.65, "density_g_per_cm3": 5.68, "volume_Å3_per_atom": 9.02, "magnetic_order": "none", "dimensions_of_bonding": 3, "is_polar": false, "nearest_neighbours_Å": {"B–B": 1.75, "Al–B": 2.38, "Nb–B": 2.43}, "neighbours": {"Nb": "12 B (6 at 2.43 and 6 at 2.52 Å) and 7 Nb (6 at 3.03 and 1 at 3.37 Å)", "Al": "12 B at 2.38 Å", "B1": "3 B at 1.75 Å and 6 Nb at 2.43 Å", "B2": "3 B at 1.75 Å, 3 Al at 2.38 Å and 3 Nb at 2.52 Å"}, "shortest_distances_of_other_pairs_Å": {"Al–Al": 3.03, "Nb–Al": 3.43}, "lowest_mixture_of_other_formulas": [{"formula": "Nb5B12", "space_group": "R-3m", "share_of_atoms": 0.756, "formation_energy_eV_per_atom": -0.719, "structure_is_from": "our own calculations"}, {"formula": "Al23B50", "space_group": "P-1", "share_of_atoms": 0.195, "formation_energy_eV_per_atom": -0.065, "structure_is_from": "the Materials Project"}, {"formula": "Al", "share_of_atoms": 0.05}], "energy_above_that_mixture_meV_per_atom": 43}, "structure": {"cell": {"a": 3.028, "c": 10.222}, "sites": [["Nb", "2e", 0, 0, 0.3351], ["Al", "1a", 0, 0, 0], ["B", "2d", "1/3", "2/3", 0.5], ["B", "4h", "1/3", "2/3", 0.1582]], "relaxed_in": "r²SCAN", "before_relaxation": {"source": "a calculated one from the Materials Project", "space_group": "P6/mmm", "cell": {"a": 3.032, "c": 10.27}, "sites": [["Nb", "2e", 0, 0, 0.3343], ["Al", "1a", 0, 0, 0], ["B", "2d", "1/3", "2/3", 0.5], ["B", "4h", "1/3", "2/3", 0.1567]]}}, "notes_on_the_results": {"notes": ["No moments survive from a start with parallel spins."]}, "run_times": {"relaxation_and_ground_state": ["The learned potential PET-MAD, first guess at the structure, which DFT may not use (9 atoms): 15 s on 4 vCPUs (Intel Xeon).", "r²SCAN single point, 4 runs (9 atoms): from 6 s (192 k-points, spin-polarised) to 10 s (1,280 k-points) on 4 vCPUs (AMD EPYC), summing to 29 s.", "r²SCAN relaxation (9 atoms, 576 k-points, 6 steps): 13 s on 4 vCPUs (AMD EPYC).", "r²SCAN relaxation (9 atoms, 1,280 k-points, 5 steps): 7 s on 16 vCPUs (AMD EPYC).", "r²SCAN single point with band energies (9 atoms, 676 k-points, bands at 226 k-points): 11 s on 4 vCPUs (AMD EPYC).", "Together these used 6.4 vCPU-minutes."]}}